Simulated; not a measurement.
{"formula": "Ba5Sb2O2", "space_group": "P4/mmm", "property": "band gap", "method": {"name": "HSE06, without phonons or spin–orbit coupling, but for the values that name the coupling", "program": "dft"}, "notes": ["The change that spin–orbit coupling makes to the gap is from HSE06 made self-consistent with it.", "In our tests on 16 gaps under 4 eV, HSE06 with the coupling was 0.2 eV narrower than measured on average, and it can be 1 eV narrower in an ionic crystal."], "structure": {"cell": {"a": 5.334, "c": 10.475}, "sites": [["Ba", "1a", 0, 0, 0], ["Ba", "4i", 0, 0.5, 0.2817], ["Sb", "1c", 0.5, 0.5, 0], ["Sb", "1d", 0.5, 0.5, 0.5], ["O", "2g", 0, 0, 0.2432]], "relaxed_in": "r²SCAN+rVV10", "starting_structure": "a calculated one from the Alexandria database"}, "values": {"band_gap_eV": 0.87, "gap_type": "direct", "valence_top_at": "Γ", "conduction_bottom_at": "Γ", "least_direct_gap_eV": 0.87, "band_gap_with_spin_orbit_eV": 0.68, "least_direct_gap_with_spin_orbit_eV": 0.68}, "ground_state": {"method": "r²SCAN+rVV10", "program": "dft", "energy_above_hull_meV_per_atom": 42, "band_gap_eV": 0.59, "band_gap_with_spin_orbit_eV": 0.43, "magnetic_order": "none"}, "notes_on_the_results": {"on_the_method": {"known_error": "In our tests on 27 semiconductors to which it gave under 1 eV, HSE06 missed the measured gap by 0.2 eV on average."}}, "run_times": {"this_property": ["HSE06 single point with band energies (9 atoms, 75 k-points, bands at 4 k-points): 19 s on 16 vCPUs (AMD EPYC).", "HSE06 single point (9 atoms, 18 k-points): 10 s on 16 vCPUs (AMD EPYC).", "HSE06+SOC single point (9 atoms, 18 k-points): 38 s on 16 vCPUs (AMD EPYC).", "Together these used 18 vCPU-minutes."]}}